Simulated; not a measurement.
{"formula": "La3Hf", "space_group": "I4/mmm", "property": "electric field gradients and quadrupole couplings", "method": {"name": "r²SCAN", "program": "dft", "known_error": "In our tests on 74 crystals, 83 quadrupole couplings of various elements lay typically 10% from the measured ones, and within 25% four times in five, though small ones can be far off."}, "notes": ["The gradients are for atoms at rest. Vzz is the tensor's principal value of largest size. A coupling is the size of eQVzz/h, for the isotope's tabulated quadrupole moment Q (Stone, IAEA, INDC(NDS)-0833, 2021). A site's number counts its element's sites in the structure's order.", "Spin–orbit coupling is left out, which can move the gradients at and beside Hf. In our tests it moved some heavy elements' by next to nothing, and Bi's in Bi₂Se₃ by over half."], "caution": "Some of these results are doubtful; see the notes after them.", "structure": {"cell": {"a": 4.993, "c": 10.194}, "sites": [["Hf", "2a", 0, 0, 0], ["La", "2b", 0, 0, 0.5], ["La", "4d", 0, 0.5, 0.25]], "relaxed_in": "r²SCAN", "starting_structure": "a guess, made by putting other elements into a known structure and scaling its cell"}, "values": {"sites": {"Hf": {"Vzz_1e21_V_per_m2": -10.5, "asymmetry": 0.0, "isotope": "177Hf", "quadrupole_coupling_size_MHz": 858, "highest_NQR_line_MHz": 184}, "La1": {"Vzz_1e21_V_per_m2": 12.4, "asymmetry": 0.0, "Vzz_axis": "along c", "isotope": "139La", "quadrupole_coupling_size_MHz": 61.6, "highest_NQR_line_MHz": 13.2}, "La2": {"Vzz_1e21_V_per_m2": -6.66, "asymmetry": 0.0, "Vzz_axis": "along c", "isotope": "139La", "quadrupole_coupling_size_MHz": 33.2, "highest_NQR_line_MHz": 7.1}}}, "ground_state": {"method": "r²SCAN", "program": "dft", "energy_above_hull_meV_per_atom": 212, "magnetic_order": "none"}, "notes_on_the_results": {"notes": ["At Hf, a coarser mesh of k-points may change the gradient by up to a quarter, or by 0.04 × 10²¹ V/m² where it is small."]}, "run_times": {"this_property": ["r²SCAN single point with electric field gradients (4 atoms, 8,192 k-points): 18 s on 16 vCPUs (AMD EPYC).", "r²SCAN single point with electric field gradients (4 atoms, 3,200 k-points): 25 s on 4 vCPUs (AMD EPYC).", "Together these used 6.5 vCPU-minutes."]}}